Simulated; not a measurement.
{"formula": "YAl3N4", "space_group": "Cm", "property": "a dopant's or impurity's charge states, levels and formation energy", "of": {"defect": "Hf on Al's site", "site": ["Al", "2a", 0.7508, 0, 0.414]}, "series": ["Guests on Al's site in YAl3N4 (Cm)", "Hf on Al's site in different crystals"], "results": {"r²SCAN": {"method": {"name": "r²SCAN supercell at one k-point, searched from several starting structures in PBEsol, corrected for its size, and set against HSE06's band edges, with the energies of the states that are stable or nearly so from a larger supercell of 144 atoms", "program": "VASP 6.6.1 for the supercells and the alignment of the band edges, and our DFT code for the host's permittivities, gap in HSE06 and competing phases, with our own scripts for the search, the relaxations and the size correction", "known_error": "As it's run here, against 33 measured levels of 4d and 5d metals on a site (21 in Si or Ge), this method was 0.18 eV off on average, or 14% of the gap (35% at worst), and mostly too high, where guessing mid-gap is 26% off. Any that it didn't find in the gap (5) count as at its edge. That passed our mark. As it's run here, 16 levels of single donors were 0.12 eV from measured ones on average, or 39% of their mean depth. It gave no value for 4 more, which may be the harder ones. The tests of the method as it's run here weren't blind: the calculation, and our rules for which values count, were refined after results on those cases had been seen, though nothing was fitted to them. With earlier builds and no larger supercell, a blind test missed our pass mark on 20 donors, whose depths were 0.15 eV from measured ones on average (75% of the mean depth). Formation energies were checked only for 8 interstitial 3d metals in Si, and were 0.43 eV (16%) from measured ones on average, and mostly too low.", "formation_energies": "They are VASP's, all raised by 0.09 eV, which is our DFT code's difference from it on single points at a charge of +1, each with its own elements. That is because VASP's PAW files here are lighter."}, "values": {"host_band_gap_in_HSE06_eV": 3.71, "stable_charges": [1, 0], "further_charges_may_be_stable": true, "transition_levels": [{"charges": "+1/0", "above_valence_band_eV": null, "below_conduction_band_eV": null}], "formation_energy_with_fermi_level_at_valence_band_top_eV": {"+1": -2.18, "0": null, "-1": 5.44}, "formation_energy_with_fermi_level_in_mid_gap_eV": -0.32, "growth_for_these_energies": {"favours_the_defect": "most", "chemical_potentials_from_elements_at_0_K_eV": {"Hf": -1.27, "Al": -0.37}, "in_equilibrium_with": ["the phases into which the crystal would decompose, in its place", "solid AlN from the Materials Project", "solid YN from the Materials Project", "solid Y₅HfN₆ from Alexandria"]}, "unpaired_electrons": {"+1": 0, "0": 1}}, "bader_charges": {"method": "Bader's partition of r²SCAN's density in our DFT code, on VASP's structures and spins, in units of e. They are usually much smaller than formal charges.", "by_the_cell's_charge": {"+1": {"guest": 2.33, "atom_that_it_replaces": 2.48, "nearest_neighbours": [{"element": "N", "count": 4, "mean_charge": -2.16, "in_the_perfect_crystal": -2.36}]}}}, "second_code": {"method": "Our DFT code repeated the stable states in r²SCAN as single points on VASP's structures and spins, with its own PAW files and its own energies of the elements. It then searched each for a lower electronic state, with the spin free and the atoms held. The structures, the band edges, any change in a larger supercell and any hydrogen-like estimate are taken from the first calculation, so those aren't checked. For a localised carrier only the closed shell at its structure was repeated, since its energy is taken from that.", "formation_energy_from_the_elements_in_mid_gap": {"VASP_eV": -1.31, "dft_eV": -1.22, "difference_as_percent": 6.9}, "search_by_charge": {"+1": "It found no state more than 0.05 eV lower."}}}, "HSE06": {"method": {"name": "HSE06 supercell at one k-point, with the atoms relaxed from where r²SCAN left them after a search in PBEsol, and corrected for its size, with r²SCAN's changes of energy in a larger supercell of 144 atoms", "program": "Our DFT code, after the semilocal runs in VASP 6.6.1, with our own scripts for the search, the relaxations and the size correction", "known_error": "As it's run here, against 33 measured levels of 4d and 5d metals on a site (21 in Si or Ge), this method was 0.12 eV off on average, or 10% of the gap (32% at worst), and mostly too high, where guessing mid-gap is 26% off. Any that it didn't find in the gap (6) count as at its edge. That passed our mark. As it's run here, 19 levels of single donors were 0.10 eV from measured ones on average, or 32% of their mean depth. It gave no value for 1 more, which may be the harder ones. The tests of the method as it's run here weren't blind: the calculation, and our rules for which values count, were refined after results on those cases had been seen, though nothing was fitted to them. With an earlier build of VASP, no larger supercell and the atoms held, a blind test missed our pass mark on 20 donors, whose depths were 0.13 eV from measured ones on average (59% of the mean depth)."}, "values": {"host_band_gap_eV": 3.73, "stable_charges": [1, 0], "further_charges_may_be_stable": true, "transition_levels": [{"charges": "+1/0", "above_valence_band_eV": 3.65, "below_conduction_band_eV": 0.08}]}}, "DD-RSH-CAM": {"method": {"name": "DD-RSH-CAM supercell at one k-point, with the atoms relaxed from where r²SCAN left them after a search in PBEsol, and corrected for its size, with r²SCAN's changes of energy in a larger supercell of 144 atoms", "program": "Our DFT code, after the semilocal runs in VASP 6.6.1, with our own scripts for the search, the relaxations and the size correction", "known_error": "As it's run here, against 31 measured levels of 4d and 5d metals on a site (21 in Si or Ge), this method was 0.17 eV off on average, or 13% of the gap (32% at worst), and mostly too high, where guessing mid-gap is 25% off. Any that it didn't find in the gap (6) count as at its edge. That passed our mark. It gave no value for 2 more. As it's run here, 20 levels of single donors were 0.15 eV from measured ones on average, or 50% of their mean depth, and mostly too deep. The tests of the method as it's run here weren't blind: the calculation, and our rules for which values count, were refined after results on those cases had been seen, though nothing was fitted to them. With an earlier build of VASP, no larger supercell and the atoms held, a blind test missed our pass mark on 17 donors, whose depths were 0.19 eV from measured ones on average (79% of the mean depth)."}, "values": {"host_band_gap_eV": 4.26, "stable_charges": [1, 0], "further_charges_may_be_stable": true, "transition_levels": [{"charges": "+1/0", "above_valence_band_eV": 4.11, "below_conduction_band_eV": 0.15}], "capture_of_a_carrier": {"charge_before": 0, "captures": "hole", "zero_phonon_line_eV": 4.11, "relaxation_energy_eV": 0.95, "mean_phonon_energy_meV": 65, "huang_rhys_factor": 14.7, "classical_barrier_to_nonradiative_capture_eV": 2.61, "emission_peak_if_radiative_eV": 3.15, "emission_width_at_300_K_eV": 0.63}}}}, "agreement": "The functionals r²SCAN, HSE06 and DD-RSH-CAM agree that this defect can turn positive (a donor level), and that it is stable at a charge of +1 and 0. A level counts here however deep it is, and needn't dope the crystal. Further charges may be stable in each. The one level that can be compared is (+1/0): HSE06 and DD-RSH-CAM put it 98% and 96% of the way up their gaps, and differ by 2% of the gap. Levels that aren't settled in r²SCAN are left out of this comparison, and may differ more. These results aren't independent: the hybrids start from r²SCAN's structures and spins, or from each other's, and try no other charge, and r²SCAN takes HSE06's band edges.", "formation_energy_from_the_elements_in_mid_gap": {"about": "The guest comes from its element at 0 K, and any atom that it replaces returns to its own, so no compound limits their chemical potentials. The Fermi level is in the middle of HSE06's gap, and each method has its own lowest charge there. The elements have r²SCAN's structures and magnetic orders in each method, but for weak moments and moves worth under 0.05 eV, and any change that r²SCAN found in a larger supercell is added in each. Unless it's noted otherwise, the r²SCAN and rev-vdW-DF2 values are VASP's, shifted by our DFT code's difference from it on single points in r²SCAN. The HSE06 value comes from the same code and supercells as its levels, with no dispersion forces. The rev-vdW-DF2 value comes from single points in VASP on r²SCAN's structures and spins, at each charge within 0.5 eV of the lowest in r²SCAN. HSE06's and rev-vdW-DF2's formation energies haven't been checked against measurements. HSE06's value rests on elemental Hf, and a hybrid is poorly suited to a metal with partly filled d bands.", "r²SCAN": {"program": "VASP, shifted towards our DFT code", "charge": 1, "energy_eV": -1.22}, "HSE06": {"program": "our DFT code", "charge": 1, "energy_eV": -1.17, "by_charge_with_fermi_level_at_valence_band_top_eV": {"+1": -3.03, "0": 0.62}}, "rev-vdW-DF2": {"program": "VASP, shifted towards our DFT code", "charge": 1, "energy_eV": -0.9}, "agreement": {"on_the_sign": "they agree", "spread_eV": 0.32, "spread_as_percent_of_the_mean_size": 29}}, "explaining_quantities": {"about": "These are for the first supercell, and the charges that came out stable, except those whose energy is only an estimate. Each functional relaxes from the last one's structure, and stops once it's predicted to gain under 8 meV more (16 in r²SCAN, after its first step), so distances may be a few hundredths of an Å off its own minimum, or still the last one's. One k-point can split bonds that should be equal, by as much as 6% for a soft centre in a narrow gap, and so a splitting of that size doesn't show a real distortion. A guest's move off its site may be false too. Orbitals are Kohn–Sham ones at the supercell's one k-point, which misses the band edges, and count from that functional's own valence-band top with no correction for the cell's charge, so they aren't transition levels. The nearest atoms needn't all be bonded.", "host_band_edges_on_r²SCAN's_structure_with_the_mean_potentials_aligned": {"r²SCAN": {"valence_band_top_eV": 0.0, "conduction_band_bottom_eV": 2.99}, "HSE06": {"valence_band_top_eV": -0.67, "conduction_band_bottom_eV": 3.04}}, "host_static_permittivity_in_r²SCAN_principal_values": [9.7, 9.8, 11.6], "r²SCAN": {"moments_and_shares": "within VASP's atomic spheres", "nearest_atoms_of_the_replaced_atom_Å": {"N": [1.86, 1.95, 2.0, 2.0]}, "by_charge": {"+1": {"no_atom_moved_in_this_functional": true, "nearest_atoms_Å": {"N": [1.99, 2.07, 2.09, 2.09]}, "guest_off_its_site_Å": 0.17, "largest_move_of_a_host_atom_Å": 0.14, "the_cell's_moment_μB": 0, "highest_filled_orbital": {"eV": -0.11, "percent_on_the_guest": 0}, "lowest_empty_orbital": {"eV": 3.6, "percent_on_the_guest": 21}}, "0": {"is_settled": false, "nearest_atoms_Å": {"N": [2.05, 2.1, 2.1, 2.18]}, "guest_off_its_site_Å": 0.17, "largest_move_of_a_host_atom_Å": 0.2, "percent_of_the_trapped_carrier_on_the_guest": 37}}}, "HSE06": {"moments_and_shares": "Hirshfeld's and Voronoi's, in our DFT code", "nearest_atoms_of_the_replaced_atom_Å": {"N": [1.86, 1.95, 2.0, 2.0]}, "by_charge": {"+1": {"nearest_atoms_Å": {"N": [2.01, 2.09, 2.11, 2.11]}, "guest_off_its_site_Å": 0.16, "largest_move_of_a_host_atom_Å": 0.16, "the_cell's_moment_μB": 0, "highest_filled_orbital": {"eV": -0.11, "percent_on_the_guest": 0}, "lowest_empty_orbital": {"eV": 4.4, "percent_on_the_guest": 10}}, "0": {"nearest_atoms_Å": {"N": [2.05, 2.1, 2.1, 2.17]}, "guest_off_its_site_Å": 0.17, "largest_move_of_a_host_atom_Å": 0.2, "the_cell's_moment_μB": 1, "moment_on_the_guest_μB": 0.28, "highest_filled_orbital": {"eV": 2.96, "percent_on_the_guest": 23}, "lowest_empty_orbital": {"eV": 4.34, "percent_on_the_guest": 14}}}}, "DD-RSH-CAM": {"moments_and_shares": "Hirshfeld's and Voronoi's, in our DFT code", "nearest_atoms_of_the_replaced_atom_Å": {"N": [1.86, 1.95, 2.0, 2.0]}, "by_charge": {"+1": {"nearest_atoms_Å": {"N": [2.01, 2.08, 2.1, 2.1]}, "guest_off_its_site_Å": 0.16, "largest_move_of_a_host_atom_Å": 0.15, "the_cell's_moment_μB": 0, "highest_filled_orbital": {"eV": -0.12, "percent_on_the_guest": 0}, "lowest_empty_orbital": {"eV": 5.03, "percent_on_the_guest": 6}}, "0": {"nearest_atoms_Å": {"N": [2.05, 2.1, 2.1, 2.18]}, "guest_off_its_site_Å": 0.17, "largest_move_of_a_host_atom_Å": 0.2, "the_cell's_moment_μB": 1, "moment_on_the_guest_μB": 0.28, "highest_filled_orbital": {"eV": 3.16, "percent_on_the_guest": 23}, "lowest_empty_orbital": {"eV": 5.0, "percent_on_the_guest": 10}}}}}, "structure": {"host": {"relaxed_in": "r²SCAN", "relaxed_by": "our DFT code", "cell": {"a": 11.845, "b": 3.271, "c": 5.736, "beta": 118.34}, "sites": [["Y", "2a", 0, 0, 0], ["Al", "2a", 0.2359, 0, 0.8852], ["Al", "2a", 0.4979, 0, 0.4855], ["Al", "2a", 0.7508, 0, 0.414], ["N", "2a", 0.053, 0, 0.6809], ["N", "2a", 0.3036, 0, 0.2896], ["N", "2a", 0.5731, 0, 0.2669], ["N", "2a", 0.7878, 0, 0.784]], "starting_structure": "an ordered model of a disordered alloy, made by putting other elements into a structure from the Materials Project or the Crystallography Open Database and relaxing it with the learned potential PET-OMat"}, "defect_in_r²SCAN": {"supercell_vectors_Å": [[0.0, -9.812, 0.0], [9.133, 0.0, 5.029], [-8.634, -4.906, 5.067]], "the_16_nearest_atoms_from_the_guest_by_charge_Å": {"+1": [["N", -1.83, 0.0, -0.77], ["N", -0.72, 0.0, 1.94], ["N", 0.88, 1.75, -0.74], ["N", 0.88, -1.75, -0.74], ["N", 2.58, -0.01, 1.23], ["Al", 2.64, 1.68, 0.3], ["Al", 2.63, -1.69, 0.3], ["Y", 1.25, -0.01, 3.0], ["Al", -0.15, 3.31, -0.08], ["Al", -1.62, 1.66, 2.37], ["Al", -0.15, -3.32, -0.08], ["Al", -1.62, -1.66, 2.37], ["Al", -3.37, -0.01, 0.32], ["Y", -2.05, 1.63, -2.16], ["Y", -2.04, -1.63, -2.16], ["Al", 1.11, 1.66, -2.78]], "0, not settled": [["N", -1.96, 0.0, -0.57], ["N", 0.92, 1.79, -0.6], ["N", 0.92, -1.79, -0.61], ["N", -0.79, 0.0, 2.03], ["N", 2.64, 0.0, 1.36], ["Al", 2.64, 1.68, 0.43], ["Al", 2.64, -1.69, 0.43], ["Y", -1.99, 1.58, -2.04], ["Y", -1.99, -1.59, -2.04], ["Y", 1.19, 0.0, 3.04], ["Al", 1.07, 1.63, -2.67], ["Al", 1.07, -1.63, -2.67], ["Al", -0.16, 3.31, 0.05], ["Al", -0.16, -3.31, 0.04], ["Al", -1.66, 1.64, 2.48], ["Al", -1.66, -1.65, 2.48]]}}}, "notes": {"on all the methods": ["Charges from +1 to −1 were calculated, in a supercell of 72 atoms whose images lie 9.8 Å apart. There, at one mean-value k-point, away from Γ, VASP relaxed 85 defect structures with PBEsol, and then, with r²SCAN, the best at each charge that the defect held. A relaxation stops, often at its first step in the second functional, once it is predicted to gain under 4 meV more in the first or 8 meV in the second (16 after its first step), and that gain is counted. One that runs out of steps may have up to 50 meV left. The size correction (after Kumagai and Oba) uses a static permittivity of 9.7 to 11.6 by axis. Of the structures in PBEsol, 20 began from random distortions on the reported site, at charges of +1, 0 and −1. Where PBEsol left other forms near the best there, the lowest few were relaxed in r²SCAN too. That stage found no clearly lower state that is counted. Each of three sites of Al had its own search through the charges. The numbers here are for the site Al3, on which the defect costs least in r²SCAN, to within 0.05 eV, at a charge of 0.", "The levels on the other sites are only for information, and are from r²SCAN's energies in the first supercell, counted from HSE06's valence-band top. On Al1 it costs 0.22 eV more in mid-gap, and has (+1/0) at 3.25 eV. On Al2 it costs 0.30 eV more in mid-gap, and has (+1/0) at 3.18 eV.", "Only the nearest neighbours are listed, so longer bonds may be left out.", "An element's sites are numbered in the order in which the structure lists them.", "Every value leaves out spin–orbit coupling, which in r²SCAN hardly changes the host's gap. It is strong in the 5d shell of Hf, so any level or spin that involves that shell is less sure.", "The host was relaxed with its symmetry kept. On a coarser k-mesh that both codes took, VASP's gap with the supercell's PAW files differs from our DFT code's in HSE06 by −0.021 eV (−0.6%), and in DD-RSH-CAM by −0.032 eV (−0.8%).", "DD-RSH-CAM's share of exact exchange comes from the electronic permittivity in r²SCAN, and wasn't made self-consistent. Fitted to the screening in the random-phase approximation on r²SCAN's bands, its inverse range is 1.39 Å⁻¹.", "The search can still miss a lower structure. In 91 settled defects of a random sample, twelve further random starting structures at each charge that they held lowered the least energy at some Fermi level by over 0.1 eV in 11, in r²SCAN's first supercell. The median of those falls was 0.4 eV (17% of the gap), and the largest 1.9 eV. Counting unstable charges too, 27 of 424 states fell by over 0.1 eV. This record's values include no such further random structures.", "To scale any error here, 0.1 eV is 2.7% of this crystal's gap in HSE06. The tests and other runs of ours that the methods' notes cite mostly used earlier builds of the programs."], "on r²SCAN": ["Aligned by the mean electrostatic potential, HSE06's valence-band top lies 0.67 eV below r²SCAN's, and its conduction-band bottom 0.05 eV above r²SCAN's, whose gap is 2.99 eV with the supercell's settings. Unless it is said below, a deep level stays put while those edges move, so its depth changes by that edge's shift.", "With r²SCAN, VASP also relaxed the states that are stable or nearly so in a larger supercell, of 144 atoms whose images lie 12.4 Å apart, and corrected them likewise. That changed their energies by −0.03 eV at +1, −0.04 eV at 0 and −0.04 eV at 0 with the electron trapped. The results include those changes, while the structures and the relaxation that follows a capture are the first cell's. Any other charge takes the change of the nearest one that was repeated without a trapped carrier. Counting from the valence-band top, the first cell alone gave (+1/0) at 3.43 eV. Not all of that is settled.", "It isn't known whether the defect can turn negative.", "At a charge of +1, it has 4 N at 1.99 to 2.09 Å, where Al had 4 N at 1.86 to 2.00 Å. At a charge of 0 the defect has the localised electron. 37% of its orbital is on one Hf, with 20% in all on two Y and 7% on one N nearby. The Hf's 5 bonds to N, of 1.99 to 2.86 Å, lengthen by between 0.01 and 0.11 Å.", "These energies put the crystal 276 meV per atom above its competing phases of other formulas, so it is taken as level with them, which narrows the chemical potentials' range or fixes them.", "The following capture's numbers are only for information, and aren't settled, since the energy of one of its two charges isn't. At a charge of 0 the defect can capture a hole from the valence-band top, which frees 3.42 eV. The atoms then move, by 2.6 amu^½ Å in mass-weighted distance, and give 0.88 eV to phonons, so the emission peaks at 2.53 eV. Of that relaxation, 0.21 eV is the correction for the cell's size, mostly for the ions' polarisation beyond it. The motion and its forces are only those within the cell. By the forces that set off that motion, the phonons' mean energy is 63 meV, and so the Huang–Rhys factor is 14. That makes the band 0.56 eV wide at half its height in the cold, and 0.61 eV at 300 K. The two states' parabolas cross 1.8 eV up, which is the classical barrier to capture without light. Any error in HSE06's gap passes into these energies.", "Where Hf has a partly filled d or f shell, its levels are less sure, since r²SCAN misplaces such a shell.", "At a charge of 0 the electron is loosely trapped. In our tests such ones came out up to 1.1 eV deeper than in HSE06, so that charge's energy and levels aren't settled.", "These numbers aren't settled, and are only for information. With the Fermi level at the valence-band top, the formation energy came out at 1.24 eV at a charge of 0. A localised carrier's energy is from an orbital of the distorted cell without it, and moves with its band edge from r²SCAN to HSE06. Counted from the valence-band top, the runs put the level (+1/0) at 3.42 eV.", "N₂ is taken as no richer than at 1000 K and 1 bar, and all else is at 0 K. With the Fermi level less than 2.18 eV above the valence-band top its energy is below zero, so it would form until it had pushed the Fermi level back. No growth is in equilibrium with so unstable a crystal. ", "HSE06 often makes so wide a gap too narrow, by a few tenths of an eV or, in the widest, by over 2 eV, so levels may lie further from one edge or both than is given, and one just inside the true gap may be missed. The edges' error also passes into the formation energies of charged states, and of those with a shallow or localised carrier.", "The chemical potentials rest on energies at 0 K in r²SCAN, by our DFT code, of the elements, the host and any competing phases, each relaxed within its symmetry and searched for lower magnetic states in small cells. Those phases were picked from lists of known and predicted crystals by earlier calculations and learned potentials' estimates, so one may have been missed. Unmeasured cells that seem to be only the host with a little of the guest weren't counted.", "The formation energy depends only on the difference between the two chemical potentials, and other pairs may give the same.", "The potentials depend on a compound of which our lists have no measured structure. If it isn't really so stable, the defect would usually cost less."], "on HSE06": ["Our DFT code then relaxed the perfect cell and four of the defect's structures in HSE06, on the same lattice. The perfect cell's atoms moved by up to 0.01 Å, which gained 0.02 eV, and the defect's structures were given the same moves beforehand. The valence-band top and the gap of 3.73 eV are HSE06's by our DFT code for the crystal's own cell, whose atoms were relaxed likewise, but on a k-mesh and with its symmetry kept. That widened the gap by 0.02 eV.", "At each structure's end our DFT code searched for a lower electronic state, with the net spin free. The atoms were held in that search, so it can miss a state that is lower only once they have moved. For the states that count it found none more than 0.03 eV lower.", "With r²SCAN, VASP also relaxed the states that are stable or nearly so in a larger supercell, of 144 atoms whose images lie 12.4 Å apart, and corrected them likewise. That changed their energies by −0.03 eV at +1 and −0.04 eV at 0. HSE06 wasn't run in that cell, and its energies at those charges are given the same changes. Any other charge takes the change of the nearest one that was repeated without a trapped carrier. Where its own electron is spread and not trapped, that state takes the change of the one without it.", "As the Fermi level rises through the gap, the defect's charge goes from +1 to 0. (+1/0) lies 3.65 eV above the valence-band top and 0.08 eV below the conduction-band bottom. No negative state was found to be stable in the gap (but no starting structure put a second electron into the first one's distortion).", "Counting from the valence-band top, the study from r²SCAN's energies, in HSE06's gap of 3.71 eV on r²SCAN's structure, has (+1/0) at 3.42 eV. That study's energy at a charge of 0 isn't plain r²SCAN's, whose self-interaction tends to spread a carrier. The trapped electron's energy is taken from its orbital, as calculated in the same structure without that carrier. Not all of that study's levels are settled.", "At a charge of +1, it has 4 N at 2.01 to 2.11 Å, where Al had 4 N at 1.86 to 2.00 Å. At a charge of 0, with one unpaired electron, it has 4 N at 2.05 to 2.17 Å, where Al had 4 N at 1.86 to 2.00 Å.", "The defect's own relaxation in HSE06 gained 0.01 eV at +1, 0.01 eV at 0 and 0.01 eV at −1.", "Where Hf has a partly filled d or f shell, its levels are less sure, since its starting structures and spins come from semilocal functionals, and a hybrid too can misplace such a shell.", "HSE06 often makes so wide a gap too narrow, by a few tenths of an eV or, in the widest, by over 2 eV, so levels may lie further from one edge or both than is given, and one just inside the true gap may be missed."], "on DD-RSH-CAM": ["Our DFT code then relaxed the perfect cell and four of the defect's structures in DD-RSH-CAM, on the same lattice. The perfect cell's atoms moved by up to 0.01 Å, which gained 0.03 eV, and the defect's structures were given the same moves beforehand. The valence-band top and the gap of 4.26 eV are DD-RSH-CAM's by our DFT code for the crystal's own cell, whose atoms were relaxed likewise, but on a k-mesh and with its symmetry kept. That widened the gap by 0.04 eV. DD-RSH-CAM's share of exact exchange falls from 100% at short range to 20% at long range, which is the inverse of the crystal's electronic permittivity, and is half way between at 0.3 Å.", "At each structure's end our DFT code searched for a lower electronic state, with the net spin free. The atoms were held in that search, so it can miss a state that is lower only once they have moved. For the states that count it found none more than 0.03 eV lower.", "With r²SCAN, VASP also relaxed the states that are stable or nearly so in a larger supercell, of 144 atoms whose images lie 12.4 Å apart, and corrected them likewise. That changed their energies by −0.03 eV at +1 and −0.04 eV at 0. DD-RSH-CAM wasn't run in that cell, and its energies at those charges are given the same changes. Any other charge takes the change of the nearest one that was repeated without a trapped carrier. Where its own electron is spread and not trapped, that state takes the change of the one without it.", "As the Fermi level rises through the gap, the defect's charge goes from +1 to 0. (+1/0) lies 4.11 eV above the valence-band top and 0.15 eV below the conduction-band bottom. No negative state was found to be stable in the gap (but no starting structure put a second electron into the first one's distortion).", "Counting from the valence-band top, the study from r²SCAN's energies, in HSE06's gap of 3.7 eV, has (+1/0) at 3.42 eV. That puts (+1/0) 0.29 eV below HSE06's conduction-band bottom. That study's energy at a charge of 0 isn't plain r²SCAN's, whose self-interaction tends to spread a carrier. The trapped electron's energy is taken from its orbital, as calculated in the same structure without that carrier. Not all of that study's levels are settled.", "At a charge of +1, it has 4 N at 2.01 to 2.10 Å, where Al had 4 N at 1.86 to 2.00 Å. At a charge of 0, with one unpaired electron, it has 4 N at 2.05 to 2.18 Å, where Al had 4 N at 1.86 to 2.00 Å.", "The defect's own relaxation in DD-RSH-CAM gained 0.01 eV at +1, 0.01 eV at 0 and 0.01 eV at −1.", "At a charge of 0 the defect can capture a hole from the valence-band top, which frees 4.11 eV. The atoms then move, by 2.6 amu^½ Å in mass-weighted distance, and give 0.95 eV to phonons, so the emission peaks at 3.15 eV. Of that relaxation, 0.21 eV is the correction for the cell's size, mostly for the ions' polarisation beyond it. The motion and its forces are only those within the cell. By the forces that set off that motion, the phonons' mean energy is 65 meV, and so the Huang–Rhys factor is 15. That makes the band 0.59 eV wide at half its height in the cold, and 0.63 eV at 300 K. The two states' parabolas cross 2.6 eV up, which is the classical barrier to capture without light. Any error in DD-RSH-CAM's gap passes into these energies. Stiff modes rule the phonons' mean energy, so the Huang–Rhys factor is a lower bound. This isn't the light of a transition within Hf's own d or f shells, which wasn't calculated. This hybrid's light, as it's calculated here, wasn't checked against measurement.", "Where Hf has a partly filled d or f shell, its levels are less sure, since its starting structures and spins come from semilocal functionals, and a hybrid too can misplace such a shell."]}, "run_times": ["HSE06 single point, with a search for lower states, in our DFT code (72 atoms): 175 s on 8 vCPUs (AMD EPYC).", "HSE06 relaxation, with a search for lower states, in our DFT code, 5 runs (72 atoms): 117 to 1,282 s each on 8 vCPUs (AMD EPYC, Intel Xeon).", "HSE06 band edges of the host in our DFT code (8 atoms): 15 s on 16 vCPUs (AMD EPYC).", "HSE06 relaxation of the host's own cell in our DFT code (8 atoms): 34 s on 8 vCPUs (AMD EPYC).", "HSE06 band edges of the host in our DFT code (8 atoms): 35 s on 8 vCPUs (Intel Xeon).", "DD-RSH-CAM single point, with a search for lower states, in our DFT code, 2 runs (72 atoms): 193 to 261 s each on 8 vCPUs (AMD EPYC).", "DD-RSH-CAM relaxation, with a search for lower states, in our DFT code, 5 runs (72 atoms): 179 to 692 s each on 8 vCPUs (AMD EPYC, Intel Xeon).", "DD-RSH-CAM band edges of the host in our DFT code (8 atoms): 25 s on 16 vCPUs (AMD EPYC).", "DD-RSH-CAM relaxation of the host's own cell in our DFT code (8 atoms): 42 s on 8 vCPUs (AMD EPYC).", "DD-RSH-CAM band edges of the host in our DFT code (8 atoms): 39 s on 8 vCPUs (AMD EPYC).", "HSE06 single point of a reference in our DFT code, 2 runs (1 to 2 atoms): 12 to 78 s each on 8 vCPUs (AMD EPYC).", "r²SCAN single point, with a search for lower states, in our DFT code, 3 runs (72 atoms): 29 to 54 s each on 8 vCPUs (AMD EPYC).", "r²SCAN single point of a reference in our DFT code, 2 runs (1 to 2 atoms): 3 to 11 s each on 8 vCPUs (AMD EPYC)."]}